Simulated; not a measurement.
{"material": "amorphous Zr₆₉Nb₁₉La₁₂ oxide", "family": "amorphous high-κ oxides", "design": {"base": "Zr", "second": "La", "second_percent": 12, "third": "Nb", "third_percent": 19, "fourth": null, "fourth_percent": 0, "nitrogen": 0}, "nominal_atomic_percent": {"La": 3.95, "Nb": 6.26, "O": 67.05, "Zr": 22.73}, "method": "One cell of this glass, which learned potentials quenched from the melt and DFT then relaxed. One cell's values scatter about the glass's. Springs kept the hot anions from pairing. So fast a quench leaves more disorder than a real glass has, and the composition may really crystallise or unmix. VASP then calculated the cells in r²SCAN+rVV10 at one k-point, without spin. A cell counts as relaxed if no force is over 0.15 eV/Å. A learned potential proposes how the ions follow a strain or a field, and directions in which it slides are pinned. That can leave one cell's modulus a fifth too high. The moduli are Voigt's averages, an upper bound. Neighbours are counted within 1.32 times the cation's usual distance to its three nearest anions, and their means are over the cations. The mean bond length averages each kind of bond's median. The formation energy is from the elements' crystals and molecules, whose runs had their own cutoff and k-meshes, with no correction. The electrons' responses are plain r²SCAN's. The spectrum is of independent electrons on a finer mesh, with the empty bands raised by HSE06's shift. Tauc's line is fitted where α is 30,000 to 200,000 per cm, and no gap is given where it ends well below the cells' lowest transitions. The index is at 633 nm, from ε∞ in a finite field, with that spectrum's dispersion.", "check_against_measurements": {"summary": "Against measurements on dense films and bulk glasses of oxides and oxynitrides, this method's mean error, and its root-mean-square error in a change, were: density 1% low and 5% (45 cases); Young's modulus 18% low and 21% (29 cases); index 1% high and 3% (34 cases); dielectric constant κ 3% low and 37% (76 cases); Tauc gap 13% low and 23% (31 cases, and 1 with no value). Over amorphous materials of all sorts, they were 1% high and 2% for 50 bond lengths, and 1% high and 13% for 53 coordination numbers. No formation energy or thermal conductivity was compared.", "properties": {"density": {"bar": "met", "least_change_taken_as_resolved": "12%"}, "Young's modulus": {"bar": "missed, with an error in a change of 21% (23% among films), against a bar of 11% and 64% for predicting no change", "least_change_taken_as_resolved": "26%"}, "refractive index": {"bar": "missed, with an error in a change of 4.1% among films, against a bar of 3.5% and 19% for predicting no change", "least_change_taken_as_resolved": "7%"}, "dielectric constant κ": {"bar": "missed, with an error in a change of 37% (45% among films), against a bar of 15% and 90% for predicting no change", "least_change_taken_as_resolved": "57%"}, "Tauc gap": {"bar": "missed, with an error in a change of 23%, against a bar of 9% and 39% for predicting no change", "least_change_taken_as_resolved": "26%"}, "mean bond length": {"bar": "missed, with an error in a change of 2.7% among films, against a bar of 2% and 22% for predicting no change", "least_change_taken_as_resolved": "4%"}, "mean coordination number": {"bar": "missed, with an error in a change of 13% (15% among films), against a bar of 10% and 69% for predicting no change", "least_change_taken_as_resolved": "17%"}}}, "known_limit": "In the comparison with measurements, five of nine films with much La or Zr had a calculated κ of 1.6 to 1.8 times the measured one, though two of LaLuO₃ had a third too little. So a rise in κ that comes from adding either may not be real.", "atoms_in_the_cell": {"La": 4, "Nb": 6, "O": 65, "Zr": 22}, "density_g_per_cm3": 5.43, "mean_coordination": 6.281, "mean_bond_length_angstrom": 2.146, "formation_energy_ev_per_atom": -3.523, "static_dielectric_constant": 25.772, "refractive_index": 2.176, "tauc_gap_ev": 4.563, "electronic_dielectric_constant": 4.556, "hse06_gap_between_levels_at_gamma_ev": 4.347, "failures": ["It gave no elastic constants. They came out unstable, which this method's noise can cause."], "structure_from_the_learned_potential": {"cubic_cell_side_angstrom": 10.848, "positions_angstrom": {"La": [[5.128, 9.246, 5.02], [2.889, 5.607, 10.581], [7.867, 5.015, 2.591], [10.152, 10.188, 9.384]], "Nb": [[2.706, 0.926, 3.188], [4.709, 7.075, 2.314], [7.603, 2.557, 10.728], [6.894, 8.83, 10.725], [8.019, 2.178, 7.486], [2.173, 4.368, 2.843]], "O": [[0.525, 2.828, 10.601], [0.02, 8.948, 0.362], [4.715, 5.937, 6.323], [6.573, 1.983, 1.358], [0.756, 3.154, 6.644], [3.557, 5.319, 2.02], [6.048, 8.893, 7.441], [8.81, 3.546, 0.913], [1.125, 5.286, 1.464], [4.556, 5.433, 8.967], [2.491, 10.587, 9.856], [8.158, 8.874, 1.182], [1.955, 2.156, 4.611], [8.912, 1.198, 10.708], [9.961, 5.109, 8.075], [6.662, 7.224, 9.86], [4.156, 0.24, 7.579], [5.502, 10.251, 10.239], [3.702, 7.488, 3.952], [6.137, 7.805, 3.427], [1.916, 5.854, 7.295], [1.799, 10.785, 6.542], [3.617, 8.18, 6.677], [2.774, 2.64, 2.053], [6.699, 3.729, 7.175], [9.317, 7.518, 8.873], [3.177, 7.67, 1.061], [6.719, 10.456, 3.558], [3.524, 4.536, 4.484], [0.965, 8.763, 8.351], [5.987, 2.622, 4.256], [1.325, 5.548, 4.225], [8.829, 2.596, 3.344], [6.533, 1.826, 9.049], [9.936, 9.101, 4.074], [8.905, 3.125, 6.131], [0.391, 3.213, 2.84], [9.009, 6.056, 0.37], [10.294, 0.975, 5.094], [0.497, 7.709, 2.52], [7.17, 0.68, 6.798], [5.927, 5.855, 1.694], [3.729, 3.016, 10.156], [1.004, 7.819, 5.686], [9.345, 0.226, 2.343], [0.84, 0.713, 1.257], [0.903, 6.448, 9.846], [5.43, 8.622, 1.186], [3.371, 0.191, 1.443], [6.661, 4.251, 10.113], [7.237, 6.376, 7.566], [9.678, 9.665, 7.053], [9.47, 6.949, 6.215], [1.467, 10.376, 3.642], [7.526, 8.673, 5.37], [7.779, 9.746, 9.162], [4.07, 0.441, 4.225], [8.842, 6.964, 3.128], [3.847, 8.236, 9.268], [9.734, 1.451, 8.046], [6.887, 5.15, 4.816], [9.695, 4.942, 4.592], [8.692, 3.414, 9.071], [4.137, 3.036, 6.995], [1.743, 1.95, 8.623]], "Zr": [[8.332, 5.154, 6.141], [8.131, 8.364, 7.255], [5.233, 4.05, 5.435], [0.123, 10.07, 5.58], [10.789, 3.139, 8.581], [3.73, 9.423, 0.232], [7.164, 1.476, 3.21], [0.06, 9.79, 2.225], [7.944, 8.811, 3.39], [8.288, 5.673, 9.412], [10.595, 2.906, 4.769], [0.28, 6.91, 7.75], [2.432, 1.907, 6.699], [5.092, 7.087, 7.938], [2.265, 1.662, 10.725], [2.794, 6.401, 5.547], [5.139, 3.55, 8.828], [10.572, 6.891, 4.275], [10.11, 2.031, 1.569], [10.799, 6.895, 0.7], [5.946, 10.771, 8.319], [2.735, 9.519, 7.972]]}}, "structure_relaxed_by_dft": {"cubic_cell_side_angstrom": 10.836, "positions_angstrom": {"La": [[5.151, 9.194, 5.002], [2.812, 5.573, 10.542], [7.878, 5.001, 2.602], [10.134, 10.175, 9.398]], "Nb": [[2.73, 0.933, 3.206], [4.7, 7.025, 2.287], [7.571, 2.544, 10.729], [6.87, 8.828, 10.703], [8.032, 2.185, 7.483], [2.191, 4.338, 2.875]], "O": [[0.533, 2.872, 10.591], [0.01, 8.91, 0.377], [4.715, 5.912, 6.337], [6.573, 1.994, 1.398], [0.761, 3.163, 6.643], [3.531, 5.268, 1.983], [6.036, 8.898, 7.414], [8.794, 3.546, 0.9], [1.078, 5.297, 1.531], [4.528, 5.437, 8.984], [2.504, 10.584, 9.817], [8.145, 8.894, 1.158], [1.99, 2.204, 4.604], [8.884, 1.194, 10.695], [9.907, 5.113, 8.038], [6.628, 7.214, 9.831], [4.143, 0.247, 7.525], [5.485, 10.255, 10.233], [3.712, 7.437, 3.937], [6.162, 7.752, 3.382], [1.907, 5.848, 7.325], [1.773, 10.786, 6.554], [3.62, 8.155, 6.663], [2.775, 2.61, 2.03], [6.711, 3.739, 7.177], [9.285, 7.539, 8.84], [3.18, 7.616, 1.028], [6.725, 10.412, 3.551], [3.558, 4.53, 4.459], [0.963, 8.759, 8.351], [6.028, 2.579, 4.306], [1.328, 5.505, 4.268], [8.84, 2.633, 3.332], [6.516, 1.829, 9.048], [9.916, 9.097, 4.066], [8.908, 3.132, 6.125], [0.418, 3.19, 2.829], [8.957, 6.047, 0.349], [10.293, 0.995, 5.083], [0.585, 7.756, 2.559], [7.192, 0.669, 6.807], [5.905, 5.806, 1.669], [3.726, 3.02, 10.142], [1.02, 7.831, 5.682], [9.315, 0.257, 2.376], [0.784, 0.685, 1.157], [0.811, 6.421, 9.869], [5.408, 8.605, 1.175], [3.33, 0.156, 1.468], [6.657, 4.25, 10.106], [7.214, 6.38, 7.548], [9.659, 9.67, 7.044], [9.472, 6.957, 6.199], [1.448, 10.415, 3.638], [7.52, 8.601, 5.337], [7.743, 9.745, 9.146], [4.08, 0.423, 4.256], [8.948, 6.964, 2.976], [3.848, 8.241, 9.253], [9.744, 1.452, 8.047], [6.887, 5.153, 4.812], [9.669, 4.962, 4.566], [8.678, 3.396, 9.062], [4.137, 3.047, 7.0], [1.746, 1.963, 8.618]], "Zr": [[8.337, 5.164, 6.148], [8.115, 8.37, 7.243], [5.253, 4.035, 5.439], [0.113, 10.063, 5.577], [10.783, 3.164, 8.578], [3.708, 9.399, 0.227], [7.205, 1.45, 3.227], [0.059, 9.799, 2.217], [7.945, 8.779, 3.358], [8.239, 5.654, 9.403], [10.592, 2.925, 4.766], [0.259, 6.913, 7.764], [2.441, 1.909, 6.699], [5.09, 7.08, 7.946], [2.259, 1.66, 10.708], [2.801, 6.392, 5.567], [5.125, 3.564, 8.822], [10.594, 6.889, 4.272], [10.096, 2.053, 1.557], [10.747, 6.875, 0.786], [5.929, 10.774, 8.3], [2.733, 9.513, 7.949]]}}, "run_times": ["melt and quench on the learned potential PET-MAD-S 1.6 (with VASP's single points, to correct its pressure), 6 runs (97 to 100 atoms): 6,602 to 10,193 s each on 4 vCPUs (AMD EPYC).", "r²SCAN+rVV10 relaxation in VASP, 6 runs (97 to 100 atoms): 520 to 1,625 s each on 16 vCPUs (AMD EPYC, Intel Xeon).", "r²SCAN response to a field in VASP, 4 runs (97 to 100 atoms): 2,770 to 4,589 s each on 16 vCPUs (AMD EPYC).", "r²SCAN+rVV10 force constants in VASP, 4 runs (97 to 100 atoms): 830 to 1,659 s each on 16 vCPUs (AMD EPYC).", "r²SCAN+rVV10 elastic constants in VASP, 5 runs (97 to 100 atoms): 894 to 1,546 s each on 16 vCPUs (AMD EPYC, Intel Xeon).", "HSE06 levels in VASP, 4 runs (97 to 100 atoms): 388 to 1,054 s each on 16 vCPUs (AMD EPYC).", "r²SCAN optical spectrum in VASP, 4 runs (97 to 100 atoms): 786 to 2,616 s each on 16 vCPUs (AMD EPYC).", "r²SCAN+rVV10 elastic constants in VASP, with no result: 1,371 s on 16 vCPUs (AMD EPYC)."]}